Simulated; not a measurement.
{"formula": "Er2SiO4S", "space_group": "Cmce", "property": "elastic stiffness", "method": {"name": "r²SCAN, from the stresses under strains of about 1% with the atoms relaxed, at 0 K", "program": "our DFT code", "known_error": "In our tests of r²SCAN on semiconductors and insulators without moments, the bulk modulus was typically 6% from the measured one (167 crystals), and the shear modulus 4%, mostly too high (57)."}, "notes": ["The constants are the independent ones, in Voigt's notation, with x along a and y in the plane of a and b.", "The first three moduli are a polycrystal's, as Hill's means of Reuss's and Voigt's bounds, and they give the sound speeds and the Debye temperature. The hydrostatic bulk modulus is a single crystal's, in the limit of zero pressure. The minimum conductivity is Cahill's estimate of what vibrations alone would carry in the same solid fully disordered, at high temperature, and isn't the crystal's.", "An elastically stable crystal can still have unstable vibrations.", "With 4f held in the core, any softening from those electrons' order or their response to a strain is left out. In our tests on 19 such crystals of trivalent lanthanides, eight of them elements, the bulk modulus was typically 4% from the measured one.", "The remaining notes are on the crystal's structure and ground state.", "Er is calculated as trivalent, with its 4f electrons held in the core, so their moment and levels are left out. Its PAW file is pslibrary's, regenerated with an added f projector that was set by agreement with VASP.", "The gap in r²SCAN is usually too narrow, but the 4f levels that are left out, above all Pr's and Tb's, can really lie inside a wide gap, and make the real one narrower still."], "structure": {"cell": {"a": 10.639, "b": 12.254, "c": 6.8}, "sites": [["Er", "8e", 0.25, 0.0604, 0.25], ["Er", "8f", 0, 0.1727, 0.5222], ["Si", "8e", 0.25, 0.3138, 0.25], ["O", "16g", 0.1268, 0.2359, 0.2632], ["O", "16g", 0.225, 0.1063, 0.5638], ["S", "8f", 0, 0.0083, 0.2462]], "relaxed_in": "r²SCAN", "starting_structure": "a calculated one from the Materials Project"}, "values": {"bulk_modulus_GPa": 132, "shear_modulus_GPa": 70.6, "young_modulus_GPa": 180, "poisson_ratio": 0.27, "elastically_stable": true, "elastic_constants_GPa": {"C11": 257, "C12": 57.3, "C13": 72.1, "C22": 218, "C23": 91.8, "C33": 283, "C44": 66.2, "C55": 59.9, "C66": 56.4}, "density_g_per_cm3": 6.87, "hydrostatic_bulk_modulus_GPa": 131, "bulk_modulus_bounds_GPa": [131, 133], "shear_modulus_bounds_GPa": [69.0, 72.3], "universal_anisotropy_index": 0.26, "bulk_over_shear_modulus": 1.87, "young_moduli_along_x_y_z_GPa": [233, 183, 235], "linear_compressibilities_along_x_y_z_per_TPa": [2.68, 3.11, 1.84], "longitudinal_sound_speed_km_per_s": 5.74, "transverse_sound_speed_km_per_s": 3.21, "mean_sound_speed_km_per_s": 3.57, "debye_temperature_K": 442, "minimum_lattice_thermal_conductivity_W_per_m_K": 1.2}, "measured": ["Measured on Er2S(SiO4) (orthorhombic): density 6.742 g/cm³ (single crystal, from X-ray lattice parameters)."], "ground_state": {"method": "r²SCAN", "program": "our DFT code", "energy_above_hull_meV_per_atom": 3, "magnetic_order_without_4f_moments": "none"}, "run_times": {"this_property": ["Our DFT code, r²SCAN relaxation in a fixed cell for the elastic constants, 7 runs (32 atoms, 48 k-points): from 13 s (1 step) to 33 s (6 steps) on 16 vCPUs (AMD EPYC), summing to 3.2 min."]}}